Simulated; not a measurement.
{"material": "amorphous Al₀.₆Ga₀.₄O₀.₉₁N₀.₃₉ on GaN", "family": "amorphous insulators on GaN and silicon carbide", "design": {"channel": "GaN", "host": "Al", "guest": "Ga", "share": 0.4, "nitrogen": 0.3}, "what": "one periodic stack of amorphous Al₀.₆Ga₀.₄O₀.₉₁N₀.₃₉ and GaN(0001), with two interfaces", "formula": "Al36Ga144H18N146O60", "method": "Quenched from the melt with the learned potential PET-MAD, and partly relaxed in r²SCAN with the channel's inner planes held. The barriers use this stack's line-up, HSE06 edges for the channel, and dielectric-dependent PBE0 edges for the vibrating glass. The channel is two mirrored halves, whose backs are capped with hydrogen and face each other across a gap.", "check_against_measurements": {"summary": "Barriers for holes were compared with 18 photoemission values from three groups, mostly of simple oxides on GaN. A change of insulator within one group's values was 0.63 eV off, against 1.03 eV for predicting no change, but among the metal oxides alone it was hardly better than predicting no change. Barriers for electrons failed the same check (1.6 eV off, no better than no change), and oxynitrides, the interface's own dipole and the other properties are unchecked.", "properties": {"barrier for holes": {"bar": "missed, with an error in a change of 0.63 eV, where 0.5 was allowed and predicting no change gives 1.03", "least_change_taken_as_resolved": "0.65 eV"}}, "failed": {"barrier for electrons": "an error in a change of 1.63 eV, against a bar of 0.50 and 1.60 for predicting no change"}}, "known_limit": "Against 12 measured cases on GaN and SiC, ten of this method's conduction edges were within about 0.8 eV, as often high as low. MgO's was about 3 eV too low, and that of an oxide of Al and Ti 1.5 eV too high. So a change in the barrier for electrons between insulators was no better than predicting none.", "caveats": ["By our own rule, a cell is partly crystallised if its cations' strongest Bragg peak is over half a perfect crystal's. Glassy ones have 0.15 to 0.4 of it, and some lie between.", "The hybrid's gaps of these glasses can miss those of real films by about 2 eV either way. Silica's is 9.9 eV against a measured 8.9 (Afanas'ev and Stesmans, 2000), and MgO's barriers on GaN are 2.3 eV for holes and 0.1 for electrons, against a measured 1.2 and 2.8 (Supardan and colleagues, 2019)."], "against_photoemission": "This very pair wasn't compared. In the check's Al₂O₃ on GaN, the insulator's conduction edge over the channel's valence edge is 0.13 eV above the median of 3 series of measurements (whose values span 0.8 eV), and the barrier for holes is within 0.1 eV of the median of 2 series of measurements (whose values span 0.8 eV). In the check's Al₀.₆₄Ti₀.₃₆O₁.₆₈ on GaN, the insulator's conduction edge over the channel's valence edge is 1.55 eV above one group's measured value, and the barrier for holes is 0.66 eV above one group's measured value. Nitrogen moves the valence edge, and this design may miss by another amount.", "quench_ps": 13.8, "partly_crystallised": false, "strongest_bragg_peak_of_the_cations": 0.171, "barriers_ev": {"electrons": 0.273, "holes": 0.927}, "r2scan_gap_at_one_k_point_ev": 0.585, "largest_force_left_ev_angstrom": 0.067, "structure_from_learned_potential": {"lattice_angstrom": [[9.567, 5.524, 0.0], [-9.567, 5.524, 0.0], [0.0, 0.0, 47.636]], "sites_fractional": [["Ga", 0.0006, 0.5029, 0.5899], ["Ga", 0.159, 0.8368, 0.5907], ["Ga", 0.9956, 0.0001, 0.5888], ["Ga", 0.1691, 0.3385, 0.5909], ["Ga", 0.3294, 0.6662, 0.5922], ["Ga", 0.3341, 0.1751, 0.5873], ["Ga", 0.5016, 0.5054, 0.5877], ["Ga", 0.6608, 0.8332, 0.5889], ["Ga", 0.4982, 1.0, 0.5887], ["Ga", 0.6655, 0.3347, 0.5906], ["Ga", 0.8294, 0.6613, 0.5882], ["Ga", 0.8281, 0.1689, 0.5878], ["N", 0.1643, 0.6721, 0.5768], ["N", 0.3288, 0.0025, 0.5763], ["N", 0.1631, 0.1691, 0.5764], ["N", 0.3324, 0.5022, 0.5755], ["N", 0.4943, 0.8317, 0.5754], ["N", 0.5019, 0.3381, 0.575], ["N", 0.6676, 0.6701, 0.575], ["N", 0.83, 0.0017, 0.5752], ["N", 0.6624, 0.1673, 0.5746], ["N", 0.8344, 0.4987, 0.5751], ["N", 0.9939, 0.8325, 0.5759], ["N", 0.0011, 0.3353, 0.577], ["Ga", 0.1669, 0.6677, 0.5355], ["Ga", 0.3327, 0.9997, 0.5349], ["Ga", 0.1659, 0.1674, 0.5348], ["Ga", 0.3331, 0.5008, 0.5349], ["Ga", 0.4988, 0.8325, 0.5348], ["Ga", 0.5013, 0.3343, 0.5343], ["Ga", 0.667, 0.6674, 0.5343], ["Ga", 0.8325, 0.9998, 0.5345], ["Ga", 0.6658, 0.1669, 0.5344], ["Ga", 0.8335, 0.4992, 0.5346], ["Ga", 0.9995, 0.833, 0.5347], ["Ga", 0.0007, 0.334, 0.5351], ["N", 0.0, 0.5, 0.521], ["N", 0.1667, 0.8333, 0.521], ["N", 0.0, 0.0, 0.521], ["N", 0.1667, 0.3333, 0.521], ["N", 0.3333, 0.6667, 0.521], ["N", 0.3333, 0.1667, 0.521], ["N", 0.5, 0.5, 0.521], ["N", 0.6667, 0.8333, 0.521], ["N", 0.5, 0.0, 0.521], ["N", 0.6667, 0.3333, 0.521], ["N", 0.8333, 0.6667, 0.521], ["N", 0.8333, 0.1667, 0.521], ["Ga", 0.0, 0.5, 0.48], ["Ga", 0.1667, 0.8333, 0.48], ["Ga", 0.0, 0.0, 0.48], ["Ga", 0.1667, 0.3333, 0.48], ["Ga", 0.3333, 0.6667, 0.48], ["Ga", 0.3333, 0.1667, 0.48], ["Ga", 0.5, 0.5, 0.48], ["Ga", 0.6667, 0.8333, 0.48], ["Ga", 0.5, 0.0, 0.48], ["Ga", 0.6667, 0.3333, 0.48], ["Ga", 0.8333, 0.6667, 0.48], ["Ga", 0.8333, 0.1667, 0.48], ["N", 0.1667, 0.6667, 0.4665], ["N", 0.3333, 1.0, 0.4665], ["N", 0.1667, 0.1667, 0.4665], ["N", 0.3333, 0.5, 0.4665], ["N", 0.5, 0.8333, 0.4665], ["N", 0.5, 0.3333, 0.4665], ["N", 0.6667, 0.6667, 0.4665], ["N", 0.8333, 1.0, 0.4665], ["N", 0.6667, 0.1667, 0.4665], ["N", 0.8333, 0.5, 0.4665], ["N", 0.0, 0.8333, 0.4665], ["N", 1.0, 0.3333, 0.4665], ["Ga", 0.1667, 0.6667, 0.4254], ["Ga", 0.3333, 1.0, 0.4254], ["Ga", 0.1667, 0.1667, 0.4254], ["Ga", 0.3333, 0.5, 0.4254], ["Ga", 0.5, 0.8333, 0.4254], ["Ga", 0.5, 0.3333, 0.4254], ["Ga", 0.6667, 0.6667, 0.4254], ["Ga", 0.8333, 1.0, 0.4254], ["Ga", 0.6667, 0.1667, 0.4254], ["Ga", 0.8333, 0.5, 0.4254], ["Ga", 0.0, 0.8333, 0.4254], ["Ga", 1.0, 0.3333, 0.4254], ["N", 0.0, 0.5, 0.412], ["N", 0.1667, 0.8333, 0.412], ["N", 0.0, 0.0, 0.412], ["N", 0.1667, 0.3333, 0.412], ["N", 0.3333, 0.6667, 0.412], ["N", 0.3333, 0.1667, 0.412], ["N", 0.5, 0.5, 0.412], ["N", 0.6667, 0.8333, 0.412], ["N", 0.5, 0.0, 0.412], ["N", 0.6667, 0.3333, 0.412], ["N", 0.8333, 0.6667, 0.412], ["N", 0.8333, 0.1667, 0.412], ["Ga", 0.0, 0.5, 0.3709], ["Ga", 0.1667, 0.8333, 0.3709], ["Ga", 0.0, 0.0, 0.3709], ["Ga", 0.1667, 0.3333, 0.3709], ["Ga", 0.3333, 0.6667, 0.3709], ["Ga", 0.3333, 0.1667, 0.3709], ["Ga", 0.5, 0.5, 0.3709], ["Ga", 0.6667, 0.8333, 0.3709], ["Ga", 0.5, 0.0, 0.3709], ["Ga", 0.6667, 0.3333, 0.3709], ["Ga", 0.8333, 0.6667, 0.3709], ["Ga", 0.8333, 0.1667, 0.3709], ["N", 0.1667, 0.6667, 0.3575], ["N", 0.3333, 1.0, 0.3575], ["N", 0.1667, 0.1667, 0.3575], ["N", 0.3333, 0.5, 0.3575], ["N", 0.5, 0.8333, 0.3575], ["N", 0.5, 0.3333, 0.3575], ["N", 0.6667, 0.6667, 0.3575], ["N", 0.8333, 1.0, 0.3575], ["N", 0.6667, 0.1667, 0.3575], ["N", 0.8333, 0.5, 0.3575], ["N", 0.0, 0.8333, 0.3575], ["N", 1.0, 0.3333, 0.3575], ["H", 0.3333, 1.0, 0.3361], ["H", 0.1667, 0.1667, 0.3361], ["H", 0.3333, 0.5, 0.3361], ["H", 0.5, 0.8333, 0.3361], ["H", 0.6667, 0.6667, 0.3361], ["H", 0.6667, 0.1667, 0.3361], ["H", 0.8333, 0.5, 0.3361], ["H", 0.0, 0.8333, 0.3361], ["H", 1.0, 0.3333, 0.3361], ["Ga", 0.011, 0.507, 0.0027], ["Ga", 0.1713, 0.8345, 0.9984], ["Ga", 0.0048, 0.9963, 0.0007], ["Ga", 0.1816, 0.3425, 0.0031], ["Ga", 0.344, 0.6726, 0.0007], ["Ga", 0.343, 0.169, 0.9976], ["Ga", 0.5099, 0.5005, 0.0], ["Ga", 0.6701, 0.8363, 0.003], ["Ga", 0.5061, 0.0083, 0.9979], ["Ga", 0.6827, 0.3397, 0.0003], ["Ga", 0.8377, 0.6699, 0.0012], ["Ga", 0.8523, 0.1695, 0.9989], ["N", 0.1771, 0.6718, 0.014], ["N", 0.3385, 0.003, 0.0128], ["N", 0.1735, 0.1678, 0.0122], ["N", 0.3488, 0.5097, 0.0148], ["N", 0.506, 0.8428, 0.0136], ["N", 0.5094, 0.3331, 0.0135], ["N", 0.6705, 0.6688, 0.0144], ["N", 0.8409, 0.0016, 0.014], ["N", 0.6806, 0.1688, 0.0118], ["N", 0.8439, 0.507, 0.0144], ["N", 0.0057, 0.8325, 0.0141], ["N", 0.0099, 0.3384, 0.014], ["Ga", 0.1684, 0.6684, 0.0547], ["Ga", 0.3341, 0.0005, 0.0537], ["Ga", 0.1682, 0.1661, 0.054], ["Ga", 0.3363, 0.5023, 0.0552], ["Ga", 0.5002, 0.8351, 0.0545], ["Ga", 0.5005, 0.3326, 0.0541], ["Ga", 0.6665, 0.6661, 0.055], ["Ga", 0.8346, 0.0009, 0.0548], ["Ga", 0.6681, 0.1662, 0.0536], ["Ga", 0.8341, 0.5008, 0.055], ["Ga", 0.0011, 0.8329, 0.0547], ["Ga", 0.0005, 0.3334, 0.0549], ["N", 0.0, 0.5, 0.068], ["N", 0.1667, 0.8333, 0.068], ["N", 0.0, 0.0, 0.068], ["N", 0.1667, 0.3333, 0.068], ["N", 0.3333, 0.6667, 0.068], ["N", 0.3333, 0.1667, 0.068], ["N", 0.5, 0.5, 0.068], ["N", 0.6667, 0.8333, 0.068], ["N", 0.5, 0.0, 0.068], ["N", 0.6667, 0.3333, 0.068], ["N", 0.8333, 0.6667, 0.068], ["N", 0.8333, 0.1667, 0.068], ["Ga", 0.0, 0.5, 0.109], ["Ga", 0.1667, 0.8333, 0.109], ["Ga", 0.0, 0.0, 0.109], ["Ga", 0.1667, 0.3333, 0.109], ["Ga", 0.3333, 0.6667, 0.109], ["Ga", 0.3333, 0.1667, 0.109], ["Ga", 0.5, 0.5, 0.109], ["Ga", 0.6667, 0.8333, 0.109], ["Ga", 0.5, 0.0, 0.109], ["Ga", 0.6667, 0.3333, 0.109], ["Ga", 0.8333, 0.6667, 0.109], ["Ga", 0.8333, 0.1667, 0.109], ["N", 0.1667, 0.6667, 0.1225], ["N", 0.3333, 1.0, 0.1225], ["N", 0.1667, 0.1667, 0.1225], ["N", 0.3333, 0.5, 0.1225], ["N", 0.5, 0.8333, 0.1225], ["N", 0.5, 0.3333, 0.1225], ["N", 0.6667, 0.6667, 0.1225], ["N", 0.8333, 1.0, 0.1225], ["N", 0.6667, 0.1667, 0.1225], ["N", 0.8333, 0.5, 0.1225], ["N", 0.0, 0.8333, 0.1225], ["N", 1.0, 0.3333, 0.1225], ["Ga", 0.1667, 0.6667, 0.1636], ["Ga", 0.3333, 1.0, 0.1636], ["Ga", 0.1667, 0.1667, 0.1636], ["Ga", 0.3333, 0.5, 0.1636], ["Ga", 0.5, 0.8333, 0.1636], ["Ga", 0.5, 0.3333, 0.1636], ["Ga", 0.6667, 0.6667, 0.1636], ["Ga", 0.8333, 1.0, 0.1636], ["Ga", 0.6667, 0.1667, 0.1636], ["Ga", 0.8333, 0.5, 0.1636], ["Ga", 0.0, 0.8333, 0.1636], ["Ga", 1.0, 0.3333, 0.1636], ["N", 0.0, 0.5, 0.177], ["N", 0.1667, 0.8333, 0.177], ["N", 0.0, 0.0, 0.177], ["N", 0.1667, 0.3333, 0.177], ["N", 0.3333, 0.6667, 0.177], ["N", 0.3333, 0.1667, 0.177], ["N", 0.5, 0.5, 0.177], ["N", 0.6667, 0.8333, 0.177], ["N", 0.5, 0.0, 0.177], ["N", 0.6667, 0.3333, 0.177], ["N", 0.8333, 0.6667, 0.177], ["N", 0.8333, 0.1667, 0.177], ["Ga", 0.0, 0.5, 0.2181], ["Ga", 0.1667, 0.8333, 0.2181], ["Ga", 0.0, 0.0, 0.2181], ["Ga", 0.1667, 0.3333, 0.2181], ["Ga", 0.3333, 0.6667, 0.2181], ["Ga", 0.3333, 0.1667, 0.2181], ["Ga", 0.5, 0.5, 0.2181], ["Ga", 0.6667, 0.8333, 0.2181], ["Ga", 0.5, 0.0, 0.2181], ["Ga", 0.6667, 0.3333, 0.2181], ["Ga", 0.8333, 0.6667, 0.2181], ["Ga", 0.8333, 0.1667, 0.2181], ["N", 0.1667, 0.6667, 0.2315], ["N", 0.3333, 1.0, 0.2315], ["N", 0.1667, 0.1667, 0.2315], ["N", 0.3333, 0.5, 0.2315], ["N", 0.5, 0.8333, 0.2315], ["N", 0.5, 0.3333, 0.2315], ["N", 0.6667, 0.6667, 0.2315], ["N", 0.8333, 1.0, 0.2315], ["N", 0.6667, 0.1667, 0.2315], ["N", 0.8333, 0.5, 0.2315], ["N", 0.0, 0.8333, 0.2315], ["N", 1.0, 0.3333, 0.2315], ["H", 0.3333, 1.0, 0.2529], ["H", 0.1667, 0.1667, 0.2529], ["H", 0.3333, 0.5, 0.2529], ["H", 0.5, 0.8333, 0.2529], ["H", 0.6667, 0.6667, 0.2529], ["H", 0.6667, 0.1667, 0.2529], ["H", 0.8333, 0.5, 0.2529], ["H", 0.0, 0.8333, 0.2529], ["H", 1.0, 0.3333, 0.2529], ["O", 0.5659, 0.3419, 0.9158], ["Al", 0.6725, 0.6655, 0.6421], ["Al", 0.802, 0.2661, 0.8674], ["Ga", 0.4956, 0.5269, 0.7004], ["O", 0.8504, 0.9545, 0.9187], ["N", 0.7626, 0.6552, 0.7733], ["Ga", 0.147, 0.8953, 0.885], ["Al", 0.4408, 0.927, 0.7586], ["Al", 0.0037, 0.4593, 0.6959], ["N", 0.8413, 0.4666, 0.6831], ["O", 0.6711, 0.5221, 0.867], ["N", 0.1745, 0.6015, 0.8281], ["O", 0.3889, 0.3598, 0.6773], ["O", 0.2077, 0.3703, 0.6302], ["Al", 0.2763, 0.1321, 0.8426], ["Ga", 0.476, 0.8227, 0.6433], ["Al", 0.3314, 0.0249, 0.6371], ["O", 0.9735, 0.9529, 0.9625], ["N", 0.4991, 0.0167, 0.956], ["Al", 0.342, 0.3426, 0.9442], ["Ga", 0.1875, 0.6811, 0.9454], ["O", 0.9505, 0.7747, 0.8817], ["Al", 0.1611, 0.5082, 0.6479], ["N", 0.1147, 0.0863, 0.6818], ["N", 0.6464, 0.5018, 0.7154], ["N", 0.5423, 0.8223, 0.9072], ["Ga", 0.0303, 0.9261, 0.6572], ["O", 0.8357, 0.5394, 0.919], ["Al", 0.5239, 0.5464, 0.8314], ["Al", 0.7314, 0.9592, 0.8948], ["O", 0.0302, 0.3389, 0.6751], ["Ga", 0.8567, 0.7918, 0.7437], ["Ga", 0.4321, 0.884, 0.8852], ["Al", 0.9895, 0.4727, 0.8333], ["O", 0.1761, 0.4119, 0.8734], ["Ga", 0.7935, 0.8078, 0.9458], ["Al", 0.8389, 0.4848, 0.6428], ["N", 0.4557, 0.1865, 0.7136], ["O", 0.5106, 0.4682, 0.9612], ["Ga", 0.079, 0.3369, 0.9431], ["O", 0.3559, 0.7023, 0.9614], ["O", 0.344, 0.193, 0.6274], ["O", 0.5902, 0.6731, 0.6748], ["N", 0.8571, 0.7738, 0.6713], ["Al", 0.6351, 0.4808, 0.7553], ["O", 0.6541, 0.2853, 0.8596], ["O", 0.7726, 0.8829, 0.8653], ["Al", 0.2441, 0.0153, 0.7891], ["O", 0.5129, 0.5072, 0.6272], ["N", 0.4851, 1.0, 0.629], ["O", 0.6269, 0.0303, 0.7511], ["Ga", 0.8494, 0.6336, 0.6965], ["N", 0.9744, 0.7436, 0.7256], ["Ga", 0.3019, 0.1652, 0.6902], ["Al", 0.6761, 0.1954, 0.7695], ["N", 0.88, 0.5207, 0.8152], ["Al", 0.4789, 0.996, 0.8207], ["O", 0.7922, 0.6568, 0.9629], ["Ga", 0.2983, 0.3343, 0.7889], ["Ga", 0.9256, 0.681, 0.795], ["O", 0.8006, 0.6194, 0.6267], ["Ga", 0.7096, 0.4344, 0.8317], ["Al", 0.9907, 0.0817, 0.9387], ["O", 0.1564, 0.8982, 0.6286], ["O", 0.1678, 0.5984, 0.6823], ["O", 0.3284, 0.0134, 0.8261], ["Al", 0.3594, 0.3582, 0.6408], ["O", 0.4153, 0.0685, 0.7716], ["N", 0.3585, 0.1758, 0.9564], ["O", 0.4697, 0.8677, 0.6829], ["O", 0.1936, 0.6308, 0.9091], ["O", 0.0156, 0.4515, 0.7326], ["O", 0.2127, 0.0901, 0.7559], ["Al", 0.2296, 0.7395, 0.8029], ["O", 0.7278, 0.8347, 0.7235], ["Ga", 0.7822, 0.8236, 0.7957], ["N", 0.6559, 0.8258, 0.6294], ["O", 0.6181, 0.7207, 0.8186], ["O", 0.9425, 0.4516, 0.8703], ["O", 0.6783, 0.6549, 0.9147], ["Al", 0.51, 0.6332, 0.9], ["O", 0.3497, 0.4691, 0.8163], ["N", 0.3125, 0.943, 0.9016], ["N", 0.5133, 0.9124, 0.8502], ["O", 0.2325, 0.3928, 0.9658], ["Al", 0.2579, 0.3226, 0.8905], ["O", 0.7624, 0.1251, 0.8881], ["O", 0.4637, 0.6046, 0.8627], ["O", 0.9644, 0.9976, 0.6274], ["Ga", 0.2831, 0.5371, 0.8443], ["O", 0.5569, 0.4221, 0.817], ["Ga", 0.3345, 0.7049, 0.7035], ["O", 0.3251, 0.0186, 0.6732], ["O", 0.4385, 0.367, 0.7629], ["Al", 0.6443, 0.3343, 0.6983], ["O", 0.1118, 0.0054, 0.8599], ["Al", 0.7964, 0.6224, 0.8927], ["Al", 0.0619, 0.1098, 0.7547], ["Al", 0.5431, 0.337, 0.879], ["Al", 0.0026, 0.3127, 0.7506], ["Ga", 0.0016, 0.1671, 0.6881], ["Al", 0.4614, 0.0255, 0.6937], ["Al", 0.8784, 0.4376, 0.9405], ["O", 0.9343, 0.1795, 0.9621], ["Ga", 0.3051, 0.9836, 0.9427], ["Ga", 0.5476, 0.2115, 0.9456], ["N", 0.7127, 0.3611, 0.9609], ["N", 0.1629, 0.8237, 0.959], ["Ga", 0.1396, 0.788, 0.7408], ["O", 0.6433, 0.3216, 0.7576], ["N", 0.3168, 0.6616, 0.6313], ["O", 0.6591, 0.8362, 0.9637], ["N", 0.6862, 0.3333, 0.6293], ["Al", 0.8089, 0.1544, 0.8089], ["O", 0.1286, 0.2845, 0.7709], ["O", 0.0049, 0.5047, 0.63], ["Al", 0.4165, 0.2034, 0.7494], ["O", 0.8568, 0.2406, 0.7756], ["Ga", 0.7873, 0.0067, 0.7409], ["O", 0.9655, 0.3694, 0.9194], ["O", 0.2367, 0.1607, 0.8078], ["N", 0.128, 0.8068, 0.7842], ["O", 0.3875, 0.5851, 0.7176], ["N", 0.9613, 0.1581, 0.7281], ["O", 0.8008, 0.14, 0.6268], ["Al", 0.9283, 0.88, 0.8546], ["Al", 0.6694, 0.4974, 0.9423], ["N", 0.8952, 0.9552, 0.7674], ["O", 0.8961, 0.2772, 0.8349], ["Ga", 0.5185, 0.8579, 0.9456], ["O", 0.407, 0.8524, 0.7938], ["O", 0.8168, 0.0097, 0.6755], ["O", 0.6362, 0.1354, 0.8057], ["O", 0.0306, 0.5131, 0.9629], ["Ga", 0.6536, 0.1646, 0.6423], ["Al", 0.8104, 0.9953, 0.6384], ["Al", 0.0798, 0.4783, 0.8924], ["N", 0.3203, 0.8327, 0.7306], ["Al", 0.6421, 0.864, 0.8392], ["O", 0.3867, 0.4632, 0.913], ["O", 0.7674, 0.9842, 0.815], ["N", 0.361, 0.2681, 0.8686], ["Al", 0.7419, 0.8311, 0.6868], ["N", 0.1473, 0.227, 0.922], ["O", 0.6311, 0.1714, 0.6822], ["O", 0.9087, 0.813, 0.8213]]}, "structure_after_r2scan": {"lattice_angstrom": [[9.567, 5.524, 0.0], [-9.567, 5.524, 0.0], [0.0, 0.0, 47.636]], "sites_fractional": [["Ga", 0.9976, 0.5008, 0.5895], ["Ga", 0.1556, 0.8339, 0.5903], ["Ga", 0.9925, 0.9976, 0.5888], ["Ga", 0.1663, 0.3367, 0.5906], ["Ga", 0.3269, 0.6645, 0.5918], ["Ga", 0.3315, 0.1727, 0.587], ["Ga", 0.4985, 0.5022, 0.5877], ["Ga", 0.6572, 0.8301, 0.5888], ["Ga", 0.4954, 0.9976, 0.5886], ["Ga", 0.6632, 0.3321, 0.59], ["Ga", 0.8264, 0.6589, 0.5879], ["Ga", 0.8254, 0.166, 0.5877], ["N", 0.1615, 0.6698, 0.5765], ["N", 0.3263, 0.0003, 0.5761], ["N", 0.1603, 0.167, 0.5763], ["N", 0.33, 0.5002, 0.5754], ["N", 0.4919, 0.8299, 0.5753], ["N", 0.4992, 0.3358, 0.5748], ["N", 0.6643, 0.6672, 0.575], ["N", 0.8272, 0.9991, 0.5751], ["N", 0.6601, 0.1647, 0.5745], ["N", 0.832, 0.4969, 0.5748], ["N", 0.9909, 0.8305, 0.5757], ["N", 0.9982, 0.3331, 0.5769], ["Ga", 0.1665, 0.6675, 0.5354], ["Ga", 0.3325, 0.9996, 0.5348], ["Ga", 0.1655, 0.1673, 0.5348], ["Ga", 0.3329, 0.5006, 0.5348], ["Ga", 0.4985, 0.8324, 0.5348], ["Ga", 0.501, 0.3342, 0.5342], ["Ga", 0.6666, 0.667, 0.5343], ["Ga", 0.8322, 0.9996, 0.5345], ["Ga", 0.6655, 0.1665, 0.5343], ["Ga", 0.8334, 0.4992, 0.5344], ["Ga", 0.999, 0.8327, 0.5347], ["Ga", 0.0003, 0.3337, 0.5351], ["N", 0.0, 0.5, 0.521], ["N", 0.1667, 0.8333, 0.521], ["N", 0.0, 0.0, 0.521], ["N", 0.1667, 0.3333, 0.521], ["N", 0.3333, 0.6667, 0.521], ["N", 0.3333, 0.1667, 0.521], ["N", 0.5, 0.5, 0.521], ["N", 0.6667, 0.8333, 0.521], ["N", 0.5, 0.0, 0.521], ["N", 0.6667, 0.3333, 0.521], ["N", 0.8333, 0.6667, 0.521], ["N", 0.8333, 0.1667, 0.521], ["Ga", 0.0, 0.5, 0.48], ["Ga", 0.1667, 0.8333, 0.48], ["Ga", 0.0, 0.0, 0.48], ["Ga", 0.1667, 0.3333, 0.48], ["Ga", 0.3333, 0.6667, 0.48], ["Ga", 0.3333, 0.1667, 0.48], ["Ga", 0.5, 0.5, 0.48], ["Ga", 0.6667, 0.8333, 0.48], ["Ga", 0.5, 0.0, 0.48], ["Ga", 0.6667, 0.3333, 0.48], ["Ga", 0.8333, 0.6667, 0.48], ["Ga", 0.8333, 0.1667, 0.48], ["N", 0.1667, 0.6667, 0.4665], ["N", 0.3333, 1.0, 0.4665], ["N", 0.1667, 0.1667, 0.4665], ["N", 0.3333, 0.5, 0.4665], ["N", 0.5, 0.8333, 0.4665], ["N", 0.5, 0.3333, 0.4665], ["N", 0.6667, 0.6667, 0.4665], ["N", 0.8333, 1.0, 0.4665], ["N", 0.6667, 0.1667, 0.4665], ["N", 0.8333, 0.5, 0.4665], ["N", 0.0, 0.8333, 0.4665], ["N", 1.0, 0.3333, 0.4665], ["Ga", 0.1667, 0.6667, 0.4254], ["Ga", 0.3333, 1.0, 0.4254], ["Ga", 0.1667, 0.1667, 0.4254], ["Ga", 0.3333, 0.5, 0.4254], ["Ga", 0.5, 0.8333, 0.4254], ["Ga", 0.5, 0.3333, 0.4254], ["Ga", 0.6667, 0.6667, 0.4254], ["Ga", 0.8333, 1.0, 0.4254], ["Ga", 0.6667, 0.1667, 0.4254], ["Ga", 0.8333, 0.5, 0.4254], ["Ga", 0.0, 0.8333, 0.4254], ["Ga", 1.0, 0.3333, 0.4254], ["N", 0.0, 0.5, 0.412], ["N", 0.1667, 0.8333, 0.412], ["N", 0.0, 0.0, 0.412], ["N", 0.1667, 0.3333, 0.412], ["N", 0.3333, 0.6667, 0.412], ["N", 0.3333, 0.1667, 0.412], ["N", 0.5, 0.5, 0.412], ["N", 0.6667, 0.8333, 0.412], ["N", 0.5, 0.0, 0.412], ["N", 0.6667, 0.3333, 0.412], ["N", 0.8333, 0.6667, 0.412], ["N", 0.8333, 0.1667, 0.412], ["Ga", 0.0, 0.5, 0.3709], ["Ga", 0.1667, 0.8333, 0.3709], ["Ga", 0.0, 0.0, 0.3709], ["Ga", 0.1667, 0.3333, 0.3709], ["Ga", 0.3333, 0.6667, 0.3709], ["Ga", 0.3333, 0.1667, 0.3709], ["Ga", 0.5, 0.5, 0.3709], ["Ga", 0.6667, 0.8333, 0.3709], ["Ga", 0.5, 0.0, 0.3709], ["Ga", 0.6667, 0.3333, 0.3709], ["Ga", 0.8333, 0.6667, 0.3709], ["Ga", 0.8333, 0.1667, 0.3709], ["N", 0.1667, 0.6667, 0.3575], ["N", 0.3333, 1.0, 0.3575], ["N", 0.1667, 0.1667, 0.3575], ["N", 0.3333, 0.5, 0.3575], ["N", 0.5, 0.8333, 0.3575], ["N", 0.5, 0.3333, 0.3575], ["N", 0.6667, 0.6667, 0.3575], ["N", 0.8333, 1.0, 0.3575], ["N", 0.6667, 0.1667, 0.3575], ["N", 0.8333, 0.5, 0.3575], ["N", 0.0, 0.8333, 0.3575], ["N", 1.0, 0.3333, 0.3575], ["H", 0.3333, 1.0, 0.3361], ["H", 0.1667, 0.1667, 0.3361], ["H", 0.3333, 0.5, 0.3361], ["H", 0.5, 0.8333, 0.3361], ["H", 0.6667, 0.6667, 0.3361], ["H", 0.6667, 0.1667, 0.3361], ["H", 0.8333, 0.5, 0.3361], ["H", 0.0, 0.8333, 0.3361], ["H", 1.0, 0.3333, 0.3361], ["Ga", 0.007, 0.5038, 0.0026], ["Ga", 0.1671, 0.8309, 0.9982], ["Ga", 0.0003, 0.9927, 0.0005], ["Ga", 0.1776, 0.3393, 0.003], ["Ga", 0.3394, 0.6691, 0.0004], ["Ga", 0.3388, 0.1654, 0.9974], ["Ga", 0.506, 0.4973, 0.9997], ["Ga", 0.6661, 0.8331, 0.0027], ["Ga", 0.502, 0.0046, 0.9975], ["Ga", 0.6783, 0.3364, 0.0003], ["Ga", 0.8341, 0.6667, 0.0009], ["Ga", 0.848, 0.1658, 0.9988], ["N", 0.1734, 0.6687, 0.014], ["N", 0.3351, 0.9998, 0.0127], ["N", 0.1697, 0.1645, 0.0122], ["N", 0.3453, 0.5067, 0.0145], ["N", 0.5019, 0.8392, 0.0134], ["N", 0.5057, 0.3303, 0.0134], ["N", 0.667, 0.6659, 0.0142], ["N", 0.8369, 0.9984, 0.014], ["N", 0.6768, 0.1655, 0.0117], ["N", 0.8403, 0.5041, 0.0143], ["N", 0.002, 0.8296, 0.014], ["N", 0.0064, 0.3352, 0.0138], ["Ga", 0.168, 0.668, 0.0547], ["Ga", 0.3336, 0.0002, 0.0536], ["Ga", 0.1676, 0.1655, 0.054], ["Ga", 0.3361, 0.5021, 0.055], ["Ga", 0.4996, 0.8348, 0.0544], ["Ga", 0.5001, 0.3324, 0.0541], ["Ga", 0.6661, 0.6658, 0.0549], ["Ga", 0.8341, 0.0004, 0.0548], ["Ga", 0.6676, 0.1657, 0.0535], ["Ga", 0.8337, 0.5007, 0.055], ["Ga", 0.0006, 0.8325, 0.0546], ["Ga", 0.0, 0.3331, 0.0549], ["N", 0.0, 0.5, 0.068], ["N", 0.1667, 0.8333, 0.068], ["N", 0.0, 0.0, 0.068], ["N", 0.1667, 0.3333, 0.068], ["N", 0.3333, 0.6667, 0.068], ["N", 0.3333, 0.1667, 0.068], ["N", 0.5, 0.5, 0.068], ["N", 0.6667, 0.8333, 0.068], ["N", 0.5, 0.0, 0.068], ["N", 0.6667, 0.3333, 0.068], ["N", 0.8333, 0.6667, 0.068], ["N", 0.8333, 0.1667, 0.068], ["Ga", 0.0, 0.5, 0.109], ["Ga", 0.1667, 0.8333, 0.109], ["Ga", 0.0, 0.0, 0.109], ["Ga", 0.1667, 0.3333, 0.109], ["Ga", 0.3333, 0.6667, 0.109], ["Ga", 0.3333, 0.1667, 0.109], ["Ga", 0.5, 0.5, 0.109], ["Ga", 0.6667, 0.8333, 0.109], ["Ga", 0.5, 0.0, 0.109], ["Ga", 0.6667, 0.3333, 0.109], ["Ga", 0.8333, 0.6667, 0.109], ["Ga", 0.8333, 0.1667, 0.109], ["N", 0.1667, 0.6667, 0.1225], ["N", 0.3333, 1.0, 0.1225], ["N", 0.1667, 0.1667, 0.1225], ["N", 0.3333, 0.5, 0.1225], ["N", 0.5, 0.8333, 0.1225], ["N", 0.5, 0.3333, 0.1225], ["N", 0.6667, 0.6667, 0.1225], ["N", 0.8333, 1.0, 0.1225], ["N", 0.6667, 0.1667, 0.1225], ["N", 0.8333, 0.5, 0.1225], ["N", 0.0, 0.8333, 0.1225], ["N", 1.0, 0.3333, 0.1225], ["Ga", 0.1667, 0.6667, 0.1636], ["Ga", 0.3333, 1.0, 0.1636], ["Ga", 0.1667, 0.1667, 0.1636], ["Ga", 0.3333, 0.5, 0.1636], ["Ga", 0.5, 0.8333, 0.1636], ["Ga", 0.5, 0.3333, 0.1636], ["Ga", 0.6667, 0.6667, 0.1636], ["Ga", 0.8333, 1.0, 0.1636], ["Ga", 0.6667, 0.1667, 0.1636], ["Ga", 0.8333, 0.5, 0.1636], ["Ga", 0.0, 0.8333, 0.1636], ["Ga", 1.0, 0.3333, 0.1636], ["N", 0.0, 0.5, 0.177], ["N", 0.1667, 0.8333, 0.177], ["N", 0.0, 0.0, 0.177], ["N", 0.1667, 0.3333, 0.177], ["N", 0.3333, 0.6667, 0.177], ["N", 0.3333, 0.1667, 0.177], ["N", 0.5, 0.5, 0.177], ["N", 0.6667, 0.8333, 0.177], ["N", 0.5, 0.0, 0.177], ["N", 0.6667, 0.3333, 0.177], ["N", 0.8333, 0.6667, 0.177], ["N", 0.8333, 0.1667, 0.177], ["Ga", 0.0, 0.5, 0.2181], ["Ga", 0.1667, 0.8333, 0.2181], ["Ga", 0.0, 0.0, 0.2181], ["Ga", 0.1667, 0.3333, 0.2181], ["Ga", 0.3333, 0.6667, 0.2181], ["Ga", 0.3333, 0.1667, 0.2181], ["Ga", 0.5, 0.5, 0.2181], ["Ga", 0.6667, 0.8333, 0.2181], ["Ga", 0.5, 0.0, 0.2181], ["Ga", 0.6667, 0.3333, 0.2181], ["Ga", 0.8333, 0.6667, 0.2181], ["Ga", 0.8333, 0.1667, 0.2181], ["N", 0.1667, 0.6667, 0.2315], ["N", 0.3333, 1.0, 0.2315], ["N", 0.1667, 0.1667, 0.2315], ["N", 0.3333, 0.5, 0.2315], ["N", 0.5, 0.8333, 0.2315], ["N", 0.5, 0.3333, 0.2315], ["N", 0.6667, 0.6667, 0.2315], ["N", 0.8333, 1.0, 0.2315], ["N", 0.6667, 0.1667, 0.2315], ["N", 0.8333, 0.5, 0.2315], ["N", 0.0, 0.8333, 0.2315], ["N", 1.0, 0.3333, 0.2315], ["H", 0.3333, 1.0, 0.2529], ["H", 0.1667, 0.1667, 0.2529], ["H", 0.3333, 0.5, 0.2529], ["H", 0.5, 0.8333, 0.2529], ["H", 0.6667, 0.6667, 0.2529], ["H", 0.6667, 0.1667, 0.2529], ["H", 0.8333, 0.5, 0.2529], ["H", 0.0, 0.8333, 0.2529], ["H", 1.0, 0.3333, 0.2529], ["O", 0.5573, 0.3317, 0.9158], ["Al", 0.6669, 0.6595, 0.6422], ["Al", 0.7863, 0.254, 0.8672], ["Ga", 0.4864, 0.5177, 0.7002], ["O", 0.8398, 0.9444, 0.9183], ["N", 0.7485, 0.6442, 0.7731], ["Ga", 0.1346, 0.8867, 0.8852], ["Al", 0.4227, 0.9103, 0.7591], ["Al", 0.992, 0.4479, 0.6954], ["N", 0.831, 0.4587, 0.6827], ["O", 0.6612, 0.5088, 0.8676], ["N", 0.1586, 0.5926, 0.8293], ["O", 0.3812, 0.3508, 0.6771], ["O", 0.2025, 0.3678, 0.63], ["Al", 0.262, 0.1213, 0.8426], ["Ga", 0.4681, 0.8179, 0.6437], ["Al", 0.3242, 0.0198, 0.6368], ["O", 0.9632, 0.9452, 0.9625], ["N", 0.4923, 0.0101, 0.9554], ["Al", 0.3346, 0.3343, 0.9441], ["Ga", 0.1778, 0.6743, 0.945], ["O", 0.9388, 0.7634, 0.8814], ["Al", 0.1567, 0.5077, 0.6472], ["N", 0.1043, 0.0791, 0.6811], ["N", 0.6365, 0.4916, 0.7153], ["N", 0.5303, 0.8106, 0.9069], ["Ga", 0.0205, 0.9174, 0.6571], ["O", 0.8272, 0.5308, 0.9193], ["Al", 0.5055, 0.5379, 0.8298], ["Al", 0.7189, 0.9488, 0.8948], ["O", 0.0147, 0.3252, 0.6752], ["Ga", 0.8437, 0.7809, 0.7438], ["Ga", 0.4176, 0.8711, 0.8852], ["Al", 0.9731, 0.4617, 0.8335], ["O", 0.1627, 0.402, 0.8738], ["Ga", 0.7832, 0.7986, 0.9455], ["Al", 0.8326, 0.4801, 0.6426], ["N", 0.4449, 0.1756, 0.7133], ["O", 0.5034, 0.4615, 0.9609], ["Ga", 0.0716, 0.3279, 0.9428], ["O", 0.3461, 0.6949, 0.961], ["O", 0.3386, 0.1887, 0.627], ["O", 0.5803, 0.6642, 0.6746], ["N", 0.8449, 0.7635, 0.6706], ["Al", 0.6211, 0.4698, 0.7553], ["O", 0.6371, 0.2707, 0.8592], ["O", 0.757, 0.8707, 0.8652], ["Al", 0.2276, 0.0043, 0.7887], ["O", 0.507, 0.5011, 0.6271], ["N", 0.4793, 0.9959, 0.6289], ["O", 0.6086, 0.0158, 0.751], ["Ga", 0.8369, 0.624, 0.6967], ["N", 0.9644, 0.7399, 0.7247], ["Ga", 0.2903, 0.1556, 0.6902], ["Al", 0.6569, 0.1806, 0.7696], ["N", 0.863, 0.5067, 0.8147], ["Al", 0.4637, 0.9854, 0.8211], ["O", 0.7848, 0.6497, 0.9628], ["Ga", 0.2824, 0.3223, 0.7884], ["Ga", 0.9089, 0.6697, 0.7956], ["O", 0.7946, 0.614, 0.6261], ["Ga", 0.6945, 0.4255, 0.8322], ["Al", 0.979, 0.0723, 0.9386], ["O", 0.15, 0.8927, 0.628], ["O", 0.1574, 0.5877, 0.6819], ["O", 0.3128, 0.0018, 0.8263], ["Al", 0.3524, 0.3525, 0.6408], ["O", 0.3979, 0.0542, 0.7712], ["N", 0.3522, 0.1697, 0.9563], ["O", 0.4558, 0.861, 0.6837], ["O", 0.1803, 0.626, 0.9083], ["O", 0.001, 0.4408, 0.7322], ["O", 0.1985, 0.0817, 0.756], ["Al", 0.2139, 0.7316, 0.8042], ["O", 0.7155, 0.8234, 0.7233], ["Ga", 0.7673, 0.8133, 0.7957], ["N", 0.6484, 0.8194, 0.6292], ["O", 0.5998, 0.7117, 0.8174], ["O", 0.926, 0.4395, 0.8705], ["O", 0.6674, 0.6433, 0.9147], ["Al", 0.4995, 0.6221, 0.8997], ["O", 0.3311, 0.4592, 0.8155], ["N", 0.3021, 0.9368, 0.9013], ["N", 0.4978, 0.8999, 0.8503], ["O", 0.2252, 0.3841, 0.9655], ["Al", 0.2456, 0.312, 0.8905], ["O", 0.7499, 0.1146, 0.8882], ["O", 0.4506, 0.5929, 0.8623], ["O", 0.9554, 0.9891, 0.6271], ["Ga", 0.2678, 0.5266, 0.8445], ["O", 0.5443, 0.4164, 0.8167], ["Ga", 0.321, 0.6939, 0.7043], ["O", 0.3156, 0.0119, 0.6727], ["O", 0.4233, 0.3562, 0.7624], ["Al", 0.6345, 0.3268, 0.6983], ["O", 0.0969, 0.9942, 0.8598], ["Al", 0.7866, 0.6105, 0.8928], ["Al", 0.0464, 0.099, 0.7547], ["Al", 0.5296, 0.325, 0.8791], ["Al", 0.9858, 0.3013, 0.7504], ["Ga", 0.9888, 0.1563, 0.6884], ["Al", 0.4553, 0.024, 0.6926], ["Al", 0.8711, 0.4305, 0.9408], ["O", 0.925, 0.1725, 0.9617], ["Ga", 0.2978, 0.9774, 0.9424], ["Ga", 0.541, 0.2048, 0.9456], ["N", 0.7058, 0.3545, 0.9609], ["N", 0.1554, 0.8182, 0.9587], ["Ga", 0.1185, 0.7634, 0.7422], ["O", 0.6245, 0.3076, 0.7579], ["N", 0.3107, 0.6595, 0.6308], ["O", 0.6504, 0.8289, 0.9635], ["N", 0.6821, 0.3291, 0.6285], ["Al", 0.7934, 0.144, 0.8087], ["O", 0.1129, 0.2743, 0.7706], ["O", 0.9995, 0.5008, 0.6295], ["Al", 0.4047, 0.1928, 0.7493], ["O", 0.8387, 0.2274, 0.7752], ["Ga", 0.7716, 0.9941, 0.7412], ["O", 0.9576, 0.362, 0.9196], ["O", 0.2227, 0.1507, 0.8079], ["N", 0.1105, 0.7949, 0.7849], ["O", 0.3753, 0.5727, 0.7169], ["N", 0.9451, 0.1458, 0.7282], ["O", 0.7931, 0.1321, 0.6264], ["Al", 0.9133, 0.8684, 0.8548], ["Al", 0.6618, 0.4906, 0.9422], ["N", 0.8809, 0.9436, 0.7674], ["O", 0.8814, 0.2666, 0.8348], ["Ga", 0.509, 0.849, 0.9454], ["O", 0.391, 0.8412, 0.7948], ["O", 0.8052, 0.9995, 0.6755], ["O", 0.62, 0.1228, 0.8057], ["O", 0.0234, 0.5082, 0.963], ["Ga", 0.6488, 0.1613, 0.642], ["Al", 0.8029, 0.9885, 0.6385], ["Al", 0.0665, 0.4703, 0.8922], ["N", 0.2969, 0.8027, 0.7331], ["Al", 0.6274, 0.8534, 0.839], ["O", 0.3762, 0.4525, 0.9127], ["O", 0.754, 0.975, 0.8153], ["N", 0.3476, 0.2572, 0.8686], ["Al", 0.7312, 0.8218, 0.6868], ["N", 0.1361, 0.2163, 0.9218], ["O", 0.6235, 0.1668, 0.6815], ["O", 0.8901, 0.7995, 0.8217]]}, "definitions": "The barrier for holes is the channel's valence edge less the insulator's, and that for electrons is the insulator's conduction edge less the channel's. By our own rule, the glass's valence edge passes over one filled level for every 20 anions, which in oxides usually puts it 0.2 to 0.7 eV under the highest, and with nitrogen can put it further. Its conduction edge passes over up to as many empty levels that are spread over fewer than ten atoms.", "run_times": ["r²SCAN and HSE06 on the channel's crystal (4 atoms): 11 s on 16 vCPUs (Intel Xeon).", "melt, quench and vibrations of the glass with PET-MAD, 6 runs (127 atoms): 2,342 to 5,694 s each on 4 vCPUs (AMD EPYC).", "r²SCAN relaxation of the glass in the DFT code, 6 runs (127 atoms): 128 to 380 s each on 16 vCPUs (AMD EPYC, Intel Xeon).", "levels of the glass in the DFT code, once with HSE06 and twice with dielectric-dependent PBE0, 6 runs (127 atoms): 164 to 456 s each on 16 vCPUs (AMD EPYC, Intel Xeon).", "melt and quench of the insulator on the channel with PET-MAD, 10 runs (314 atoms): 1,234 to 1,702 s each on 16 vCPUs (AMD EPYC).", "r²SCAN relaxation of the stack in the DFT code, 10 runs (404 atoms): 405 to 1,304 s each on 16 vCPUs (Intel Xeon)."]}